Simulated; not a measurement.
{"formula": "LaMg2AuSn", "space_group": "I4mm", "property": "Bader charges", "method": {"name": "r²SCAN, with Bader's analysis of the density", "program": "our DFT code", "known_error": "In our tests on over 100 crystals, our DFT code's and VASP's mean charges of an element differed by 0.01 e in the median, and by about 0.3 e at most, in perchlorates, where our DFT code's match a calculation with all the electrons."}, "notes": ["A Bader charge is not an oxidation state: in a salt it's usually smaller, and in an alloy it also counts how the atoms share the space.", "Our own script averages the atoms' charges, and gives any maximum of the density on a bond between two like atoms of a non-metal or metalloid to those atoms.", "Electrons between the atoms, as in an electride, count as an atom's unless the density has a maximum there.", "The values leave out spin–orbit coupling."], "structure": {"cell": {"a": 4.488, "c": 12.33}, "sites": [["La", "2a", 0, 0, 0], ["Mg", "4b", 0, 0.5, 0.2502], ["Au", "2a", 0, 0, 0.373], ["Sn", "2a", 0, 0, 0.5947]], "relaxed_in": "r²SCAN", "starting_structure": "a calculated one from the Open Quantum Materials Database"}, "values": {"mean_charges_e": {"La": 1.54, "Mg": 1.47, "Au": -2.53, "Sn": -1.95}, "mean_basin_volumes_Å3": {"La": 25.2, "Mg": 7.6, "Au": 42.1, "Sn": 41.6}}, "ground_state": {"method": "r²SCAN", "program": "our DFT code", "energy_above_hull_meV_per_atom": 0, "magnetic_order": "none"}, "run_times": {"this_property": ["Our DFT code, r²SCAN single point with Bader charges (5 atoms, 800 k-points): 9 s on 4 vCPUs (AMD EPYC)."]}}